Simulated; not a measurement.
{"formula": "CeB6", "space_group": "Pm-3m", "property": "electric field gradients and quadrupole couplings", "method": {"name": "r²SCAN", "program": "dft", "known_error": "In our tests on 74 crystals, none a known magnet or with a U, 83 quadrupole couplings lay typically 10% from the measured ones, but small ones can be far off, and in four salts with nearly degenerate d orbitals Fe's Mössbauer splittings were mostly 1.6 to 3 times too large."}, "notes": ["The gradients are for atoms at rest. Vzz is the tensor's principal value of largest size. A coupling is the size of eQVzz/h, for the isotope's tabulated quadrupole moment Q (Stone, IAEA, INDC(NDS)-0833, 2021).", "Spin–orbit coupling is left out, which can move the gradients at and beside Ce. In our tests it moved some heavy elements' by next to nothing, and Bi's in Bi₂Se₃ by over half.", "The remaining notes are on the crystal's structure and ground state.", "r²SCAN leaves the 4f electron of trivalent Ce at the Fermi level, which can make an insulator a metal. A partly filled 4f shell has several states in r²SCAN, and a calculation can end in one that is up to 0.1 eV per atom above the lowest.", "r²SCAN can give a metal moments that are too large, or that the real one lacks, and can choose the wrong order."], "caution": "The crystal's structure or ground state is in some doubt; see the notes after the results.", "structure": {"cell": {"a": 4.127}, "sites": [["Ce", "1a", 0, 0, 0], ["B", "6f", 0.1993, 0.5, 0.5]], "relaxed_in": "r²SCAN", "starting_structure": "a measured one from the Crystallography Open Database"}, "values": {"sites": {"Ce": {"Vzz_1e21_V_per_m2": null}, "B": {"Vzz_1e21_V_per_m2": -1.09, "asymmetry": 0.0, "Vzz_axis": "along ⟨100⟩ (towards a neighbouring B)", "isotope": "11B", "quadrupole_coupling_size_MHz": 1.07, "highest_NQR_line_MHz": 0.534}}}, "ground_state": {"method": "r²SCAN", "program": "dft", "energy_above_hull_meV_per_atom": 0, "magnetic_order": "antiferromagnetic", "kind_of_order_is_decided_in_this_method": false}, "notes_on_the_results": {"notes": ["In 10²¹ V/m², Vzz comes out as −11.2 (asymmetry 0.00) at Ce. That isn't given as a value, since the f shell may be partly filled, and this calculation can't be relied on for which of its orbitals are filled.", "Among the atoms of B, Vzz lies along 3 different directions.", "By Löwdin's projections, B's p orbital along the axis of Vzz holds 0.92 electrons, and the two across it 0.79 each on average. These counts move charge from anions to cations, so they compare only between sites with like neighbours, and to about 0.03 electron. In our tests an imbalance of under 0.2 electron followed the gradient poorly.", "The gradients are those of the magnetic state, whose order, uneven filling of the orbitals or slight distortion can give a site a gradient or an asymmetry that the structure's symmetry forbids. Where it makes a site's atoms differ, the largest is given. Vzz runs from −1.09 to −1.04 at B. An NQR line leaves out the hyperfine field of that order, which would split it.", "The remaining notes are on the crystal's structure and ground state.", "The magnetic order is undecided, since the states that were compared may fill their orbitals differently."]}, "run_times": {"this_property": ["r²SCAN single point with electric field gradients, 2 runs (14 atoms, spin-polarised): 34 s (576 k-points) and 40 s (1,296 k-points) on 16 vCPUs (AMD EPYC).", "r²SCAN single point (14 atoms, 576 k-points, spin-polarised): 36 s on 16 vCPUs (AMD EPYC).", "Together these used 29 vCPU-minutes."]}}